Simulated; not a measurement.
{"material": "amorphous Nb₀.₇La₀.₃O₂.₂ on AlGaAs₂", "family": "amorphous insulators on silicon, germanium and other cubic channels", "design": {"channel": "AlGaAs2", "host": "Nb", "guest": "La", "share": 0.3, "nitrogen": 0}, "what": "one periodic stack of amorphous Nb₀.₇La₀.₃O₂.₂ and AlGaAs₂(001), with two interfaces", "formula": "Al24Ga24La12Nb28As40O100", "method": "A stack is periodic, with two abrupt interfaces on AlGaAs₂(001), and has no native oxide, interlayer, hydrogen or fixed charge. Both of the channel's faces end in Al and Ga. The insulator has just enough extra anions to take the electrons of the faces' cut bonds. The channel is an unstrained, ordered cell of eight atoms, and not a random alloy. The insulator was melted and quenched between the faces by the learned potential PET-MAD, with every mass set to 25 u, under restraints that keep the channel whole, its back bonds free of anions, the anions apart and the film unpolarised. Then r²SCAN relaxed it for up to about eight steps at one k-point, with the channel's inner planes held, and lined up the two sides by the potentials at their atoms. The insulator's edges are medians over 6 cells of the glass alone, which PET-MAD quenched and r²SCAN relaxed. They are from PBE0 with 1/ε∞ of exact exchange, in one snapshot of PET-MAD's zero-point and 300 K vibrations. The channel's edges are HSE06's at r²SCAN's lattice, with the valence edge raised as spin–orbit coupling raises r²SCAN's. The code is our DFT code, but for the channel's lattice and spin–orbit shift and the glass's ε∞, which are VASP's.", "check_against_measurements": {"summary": "This method failed its check, against internal photoemission from one group on 12 channels and photoemission from seven groups on silicon. Between channels, a change in the insulator's conduction edge over the channel's valence edge was 0.68 eV off (root mean square), where 0.5 was allowed and predicting no change gives 0.70. A change of insulator was 0.69 eV off for electrons, against 0.64, and 0.87 for holes, against 0.92. Without silica, both were about twice as far off as predicting no change. Against internal photoemission, the conduction edges of insulators other than silica lay 0.5 eV too low on silicon, on average, and 0.5 eV too high on germanium. Barriers for holes were 0.7 eV too high on average, and Al₂O₃'s and HfO₂'s on silicon 0.9 to 2.3 eV too high. Nine of the alloy channels weren't compared, SiGe among them. The channel's gap, which the barrier for electrons subtracts, is unchecked, as are the density, the permittivity and the bonds.", "properties": {}}, "caveats": ["The potential feels no long-range field, and it sets where the ions near the interface end up, and so the interface's dipole. Melting eight pairs again in r²SCAN moved their mean barriers by up to 0.7 eV, and the standard errors leave that out.", "A stack has a gap if r²SCAN gives it over 0.3 eV at its one k-point. The others are averaged in, and the mean is unsound if they are the majority.", "By our own rule, a cell is partly crystallised if its cations' strongest Bragg peak is over half a perfect crystal's. Glassy ones have 0.15 to 0.4 of it, and some lie between.", "The hybrid's gaps of these glasses can miss those of real films by about 2 eV either way. Silica's is 9.9 eV against a measured 8.9 (Afanas'ev and Stesmans, 2000)."], "this_stack": {"electron_barrier_ev": 0.755, "hole_barrier_ev": 2.912, "r2scan_gap_at_one_k_point_ev": 1.609}, "mean_of_all_stacks": {"electron_barrier_ev": 0.365, "hole_barrier_ev": 3.302, "percent_with_a_gap": 100.0}, "partly_crystallised": false, "strongest_bragg_peak_of_the_cations": 0.186, "mean_atom_of_the_channel_faces": {"bonds_to_insulator_anions": 2.0, "bonds_to_insulator_cations": 0.312, "bonds_along_the_face": 0.0, "share_with_under_four_bonds": 0.0}, "largest_force_left_ev_angstrom": 0.574, "quench_ps": 14.1, "structure_from_learned_potential": {"lattice_angstrom": [[11.347, 0.0, 0.0], [0.0, 11.347, 0.0], [0.0, 0.0, 34.004]], "sites_fractional": [["Al", 0.0194, 0.014, 0.4111], ["Ga", 0.2283, 0.2366, 0.4181], ["Al", 0.9647, 0.4821, 0.422], ["Ga", 0.2723, 0.7756, 0.4267], ["Al", 0.4852, 0.9781, 0.4136], ["Ga", 0.7736, 0.2479, 0.4163], ["Al", 0.541, 0.5359, 0.4229], ["Ga", 0.7355, 0.7594, 0.4117], ["As", 0.1226, 0.3889, 0.3801], ["As", 0.3769, 0.1316, 0.3784], ["As", 0.1345, 0.8681, 0.3771], ["As", 0.3806, 0.6294, 0.3826], ["As", 0.6263, 0.374, 0.381], ["As", 0.8752, 0.1175, 0.3711], ["As", 0.6157, 0.8756, 0.3688], ["As", 0.8812, 0.6332, 0.378], ["Al", 0.0038, 0.2543, 0.3347], ["Ga", 0.2523, 0.0024, 0.3347], ["Al", 0.0053, 0.751, 0.3342], ["Ga", 0.2536, 0.5065, 0.3373], ["Al", 0.503, 0.2551, 0.3357], ["Ga", 0.7473, 0.9997, 0.3312], ["Al", 0.4923, 0.7425, 0.3329], ["Ga", 0.7504, 0.4994, 0.3361], ["As", 0.1246, 0.125, 0.292], ["As", 0.3754, 0.375, 0.292], ["As", 0.1246, 0.625, 0.292], ["As", 0.3754, 0.875, 0.292], ["As", 0.6246, 0.125, 0.292], ["As", 0.8754, 0.375, 0.292], ["As", 0.6246, 0.625, 0.292], ["As", 0.8754, 0.875, 0.292], ["Al", 0.0, 0.0, 0.2503], ["Ga", 0.25, 0.25, 0.2503], ["Al", 0.0, 0.5, 0.2503], ["Ga", 0.25, 0.75, 0.2503], ["Al", 0.5, 0.0, 0.2503], ["Ga", 0.75, 0.25, 0.2503], ["Al", 0.5, 0.5, 0.2503], ["Ga", 0.75, 0.75, 0.2503], ["As", 0.1246, 0.375, 0.2086], ["As", 0.3754, 0.125, 0.2086], ["As", 0.1246, 0.875, 0.2086], ["As", 0.3754, 0.625, 0.2086], ["As", 0.6246, 0.375, 0.2086], ["As", 0.8754, 0.125, 0.2086], ["As", 0.6246, 0.875, 0.2086], ["As", 0.8754, 0.625, 0.2086], ["Al", 0.0, 0.25, 0.1669], ["Ga", 0.25, 0.0, 0.1669], ["Al", 0.0, 0.75, 0.1669], ["Ga", 0.25, 0.5, 0.1669], ["Al", 0.5, 0.25, 0.1669], ["Ga", 0.75, 0.0, 0.1669], ["Al", 0.5, 0.75, 0.1669], ["Ga", 0.75, 0.5, 0.1669], ["As", 0.1246, 0.125, 0.1251], ["As", 0.3754, 0.375, 0.1251], ["As", 0.1246, 0.625, 0.1251], ["As", 0.3754, 0.875, 0.1251], ["As", 0.6246, 0.125, 0.1251], ["As", 0.8754, 0.375, 0.1251], ["As", 0.6246, 0.625, 0.1251], ["As", 0.8754, 0.875, 0.1251], ["Al", 0.0023, 0.9933, 0.0832], ["Ga", 0.254, 0.2511, 0.0842], ["Al", 0.9979, 0.5028, 0.0852], ["Ga", 0.2499, 0.7481, 0.0806], ["Al", 0.4977, 0.9999, 0.0829], ["Ga", 0.7501, 0.2494, 0.0846], ["Al", 0.4983, 0.5, 0.0808], ["Ga", 0.7524, 0.745, 0.0826], ["As", 0.121, 0.3749, 0.0475], ["As", 0.378, 0.1327, 0.04], ["As", 0.1166, 0.8679, 0.0357], ["As", 0.3621, 0.6132, 0.0369], ["As", 0.6329, 0.3732, 0.0405], ["As", 0.8762, 0.1212, 0.0454], ["As", 0.6185, 0.8647, 0.0431], ["As", 0.8776, 0.6154, 0.0399], ["Al", 0.0025, 0.2482, 0.0061], ["Ga", 0.2186, 0.0338, 0.0042], ["Al", 0.0124, 0.7092, 0.9934], ["Ga", 0.2068, 0.4954, 0.9962], ["Al", 0.5344, 0.2315, 0.9984], ["Ga", 0.7331, 0.012, 0.0087], ["Al", 0.4935, 0.7407, 0.9999], ["Ga", 0.8011, 0.4443, 0.9998], ["O", 0.801, 0.5823, 0.8846], ["Nb", 0.8587, 0.3002, 0.6004], ["O", 0.1687, 0.7211, 0.7505], ["O", 0.8027, 0.8684, 0.4493], ["O", 0.9238, 0.3348, 0.7369], ["O", 0.5856, 0.9931, 0.452], ["La", 0.9863, 0.7759, 0.4837], ["Nb", 0.8833, 0.411, 0.499], ["O", 0.1114, 0.9537, 0.6047], ["O", 0.8001, 0.9524, 0.9636], ["O", 0.062, 0.5102, 0.7822], ["O", 0.8543, 0.0016, 0.5225], ["O", 0.3602, 0.9537, 0.6227], ["O", 0.1805, 0.4807, 0.6292], ["O", 0.537, 0.0115, 0.9143], ["O", 0.2751, 0.0406, 0.9495], ["Nb", 0.7437, 0.9959, 0.4815], ["O", 0.9455, 0.2645, 0.8058], ["O", 0.624, 0.1117, 0.986], ["Nb", 0.3287, 0.1907, 0.6969], ["O", 0.2441, 0.3797, 0.9573], ["La", 0.9097, 0.2446, 0.877], ["O", 0.1797, 0.3235, 0.8048], ["O", 0.3134, 0.5724, 0.7006], ["Nb", 0.1521, 0.4764, 0.8312], ["O", 0.3701, 0.1437, 0.7494], ["O", 0.63, 0.6417, 0.8194], ["O", 0.7766, 0.3886, 0.8358], ["O", 0.9011, 0.3989, 0.5547], ["O", 0.9296, 0.6982, 0.7409], ["O", 0.7854, 0.4943, 0.771], ["O", 0.0825, 0.2317, 0.9106], ["O", 0.9286, 0.1487, 0.5891], ["O", 0.9178, 0.3494, 0.9815], ["O", 0.6882, 0.7643, 0.9144], ["La", 0.3131, 0.0779, 0.562], ["O", 0.2571, 0.7319, 0.5953], ["La", 0.3327, 0.6722, 0.5295], ["O", 0.1206, 0.1607, 0.9864], ["O", 0.0453, 0.4376, 0.8699], ["O", 0.216, 0.8103, 0.6798], ["Nb", 0.2714, 0.4079, 0.588], ["O", 0.6999, 0.0422, 0.6491], ["Nb", 0.2092, 0.459, 0.6836], ["O", 0.2406, 0.4991, 0.5448], ["O", 0.7751, 0.7361, 0.6425], ["O", 0.2208, 0.0799, 0.6864], ["O", 0.3235, 0.327, 0.6608], ["O", 0.3213, 0.8949, 0.7502], ["Nb", 0.8212, 0.8603, 0.9203], ["O", 0.5245, 0.08, 0.5875], ["O", 0.8521, 0.9168, 0.6012], ["O", 0.381, 0.8967, 0.4417], ["O", 0.4161, 0.0746, 0.5041], ["O", 0.0858, 0.1244, 0.7575], ["Nb", 0.0764, 0.2788, 0.7635], ["O", 0.6298, 0.9338, 0.5217], ["O", 0.5794, 0.845, 0.627], ["La", 0.7056, 0.7807, 0.5721], ["Nb", 0.8118, 0.3338, 0.7816], ["La", 0.4283, 0.6838, 0.8422], ["O", 0.4616, 0.1281, 0.6672], ["O", 0.4883, 0.3106, 0.7188], ["O", 0.9865, 0.0706, 0.847], ["La", 0.5388, 0.3606, 0.6466], ["O", 0.5072, 0.7455, 0.4889], ["O", 0.8691, 0.3679, 0.4368], ["Nb", 0.6187, 0.616, 0.4987], ["Nb", 0.5089, 0.2514, 0.7703], ["O", 0.0126, 0.9844, 0.4622], ["Nb", 0.3959, 0.9383, 0.9269], ["La", 0.4499, 0.3503, 0.8735], ["Nb", 0.2313, 0.8544, 0.6275], ["O", 0.1171, 0.6454, 0.8385], ["O", 0.974, 0.5319, 0.4733], ["O", 0.9532, 0.8156, 0.8808], ["La", 0.1121, 0.9359, 0.7283], ["O", 0.7006, 0.2948, 0.6054], ["Nb", 0.2155, 0.2265, 0.9377], ["O", 0.6889, 0.6367, 0.7162], ["Nb", 0.7671, 0.5631, 0.83], ["Nb", 0.6308, 0.1581, 0.9231], ["Nb", 0.472, 0.9249, 0.4967], ["Nb", 0.0763, 0.1416, 0.4843], ["Nb", 0.0358, 0.6852, 0.7815], ["O", 0.525, 0.2732, 0.9478], ["O", 0.7974, 0.9699, 0.8808], ["O", 0.9289, 0.7488, 0.9519], ["O", 0.5411, 0.5444, 0.8908], ["O", 0.0356, 0.8551, 0.7985], ["O", 0.2317, 0.2554, 0.5773], ["O", 0.9403, 0.9386, 0.6843], ["O", 0.2146, 0.2259, 0.4745], ["O", 0.1072, 0.0652, 0.532], ["O", 0.5883, 0.5632, 0.6473], ["O", 0.706, 0.8576, 0.701], ["O", 0.1959, 0.7345, 0.4724], ["O", 0.7873, 0.1832, 0.9273], ["O", 0.3976, 0.6632, 0.7737], ["La", 0.8733, 0.5258, 0.7035], ["O", 0.5008, 0.8567, 0.81], ["O", 0.6545, 0.6379, 0.4349], ["O", 0.3243, 0.2119, 0.898], ["O", 0.6817, 0.2407, 0.7689], ["O", 0.4856, 0.1201, 0.8087], ["O", 0.5685, 0.6274, 0.5503], ["O", 0.5699, 0.6443, 0.9697], ["O", 0.9001, 0.378, 0.6444], ["O", 0.5067, 0.5101, 0.4721], ["O", 0.3572, 0.8412, 0.8868], ["O", 0.3686, 0.8759, 0.5368], ["O", 0.4739, 0.755, 0.6982], ["Nb", 0.4487, 0.982, 0.7788], ["O", 0.8051, 0.933, 0.7999], ["O", 0.4315, 0.415, 0.5943], ["Nb", 0.3364, 0.7257, 0.73], ["O", 0.764, 0.7, 0.5105], ["O", 0.0933, 0.1435, 0.4219], ["Nb", 0.9249, 0.929, 0.8365], ["O", 0.8782, 0.6723, 0.8157], ["O", 0.3064, 0.5017, 0.8504], ["O", 0.4773, 0.369, 0.8036], ["O", 0.5695, 0.9764, 0.7464], ["O", 0.7328, 0.4579, 0.4987], ["O", 0.7613, 0.1456, 0.4599], ["Nb", 0.9735, 0.9836, 0.5701], ["La", 0.0111, 0.6264, 0.901], ["La", 0.6875, 0.8043, 0.768], ["O", 0.1097, 0.6066, 0.9709], ["O", 0.0048, 0.8384, 0.5441], ["O", 0.9624, 0.2527, 0.4954], ["Nb", 0.6195, 0.7019, 0.6727], ["O", 0.1912, 0.3179, 0.7206], ["O", 0.0693, 0.52, 0.6981], ["Nb", 0.8018, 0.9083, 0.6605], ["Nb", 0.5375, 0.0102, 0.6337], ["Nb", 0.6549, 0.5976, 0.9258], ["O", 0.6114, 0.2267, 0.8752], ["O", 0.7392, 0.4827, 0.9509], ["O", 0.4217, 0.8419, 0.9691]]}, "structure_after_r2scan": {"lattice_angstrom": [[11.347, 0.0, 0.0], [0.0, 11.347, 0.0], [0.0, 0.0, 34.004]], "sites_fractional": [["Al", 0.0152, 0.0131, 0.4098], ["Ga", 0.2274, 0.2271, 0.4205], ["Al", 0.9682, 0.4835, 0.4193], ["Ga", 0.2678, 0.7743, 0.4267], ["Al", 0.4862, 0.9694, 0.4119], ["Ga", 0.7712, 0.2557, 0.4142], ["Al", 0.5352, 0.5401, 0.4245], ["Ga", 0.7348, 0.759, 0.4126], ["As", 0.1274, 0.3842, 0.3808], ["As", 0.3764, 0.1274, 0.3792], ["As", 0.1341, 0.8685, 0.3768], ["As", 0.3768, 0.6292, 0.3828], ["As", 0.6221, 0.3791, 0.3812], ["As", 0.8724, 0.1204, 0.3705], ["As", 0.6188, 0.8722, 0.3674], ["As", 0.8783, 0.6334, 0.3773], ["Al", 0.0048, 0.2541, 0.3347], ["Ga", 0.2522, 0.0021, 0.3343], ["Al", 0.0039, 0.7507, 0.3339], ["Ga", 0.2535, 0.5047, 0.3369], ["Al", 0.502, 0.2546, 0.3359], ["Ga", 0.7478, 0.9998, 0.3305], ["Al", 0.4911, 0.7405, 0.3329], ["Ga", 0.7485, 0.4997, 0.3356], ["As", 0.1246, 0.125, 0.292], ["As", 0.3754, 0.375, 0.292], ["As", 0.1246, 0.625, 0.292], ["As", 0.3754, 0.875, 0.292], ["As", 0.6246, 0.125, 0.292], ["As", 0.8754, 0.375, 0.292], ["As", 0.6246, 0.625, 0.292], ["As", 0.8754, 0.875, 0.292], ["Al", 0.0, 0.0, 0.2503], ["Ga", 0.25, 0.25, 0.2503], ["Al", 0.0, 0.5, 0.2503], ["Ga", 0.25, 0.75, 0.2503], ["Al", 0.5, 0.0, 0.2503], ["Ga", 0.75, 0.25, 0.2503], ["Al", 0.5, 0.5, 0.2503], ["Ga", 0.75, 0.75, 0.2503], ["As", 0.1246, 0.375, 0.2086], ["As", 0.3754, 0.125, 0.2086], ["As", 0.1246, 0.875, 0.2086], ["As", 0.3754, 0.625, 0.2086], ["As", 0.6246, 0.375, 0.2086], ["As", 0.8754, 0.125, 0.2086], ["As", 0.6246, 0.875, 0.2086], ["As", 0.8754, 0.625, 0.2086], ["Al", 0.0, 0.25, 0.1669], ["Ga", 0.25, 0.0, 0.1669], ["Al", 0.0, 0.75, 0.1669], ["Ga", 0.25, 0.5, 0.1669], ["Al", 0.5, 0.25, 0.1669], ["Ga", 0.75, 0.0, 0.1669], ["Al", 0.5, 0.75, 0.1669], ["Ga", 0.75, 0.5, 0.1669], ["As", 0.1246, 0.125, 0.1251], ["As", 0.3754, 0.375, 0.1251], ["As", 0.1246, 0.625, 0.1251], ["As", 0.3754, 0.875, 0.1251], ["As", 0.6246, 0.125, 0.1251], ["As", 0.8754, 0.375, 0.1251], ["As", 0.6246, 0.625, 0.1251], ["As", 0.8754, 0.875, 0.1251], ["Al", 0.0022, 0.9945, 0.0826], ["Ga", 0.2539, 0.2508, 0.0839], ["Al", 0.9983, 0.5021, 0.0846], ["Ga", 0.2504, 0.7496, 0.0808], ["Al", 0.5013, 0.9953, 0.0816], ["Ga", 0.7518, 0.2491, 0.0847], ["Al", 0.5002, 0.5002, 0.0808], ["Ga", 0.7527, 0.7452, 0.0817], ["As", 0.1227, 0.3763, 0.0468], ["As", 0.3791, 0.1308, 0.0402], ["As", 0.1198, 0.8709, 0.0356], ["As", 0.3651, 0.6164, 0.0377], ["As", 0.6372, 0.3752, 0.0409], ["As", 0.8781, 0.1243, 0.0446], ["As", 0.6241, 0.8627, 0.0391], ["As", 0.8792, 0.6156, 0.0387], ["Al", 0.0052, 0.2511, 0.0042], ["Ga", 0.2192, 0.0378, 0.0024], ["Al", 0.0198, 0.7115, 0.9942], ["Ga", 0.2133, 0.5009, 0.9967], ["Al", 0.5372, 0.2302, 0.0011], ["Ga", 0.7374, 0.0172, 0.0051], ["Al", 0.4914, 0.7384, 0.9961], ["Ga", 0.8031, 0.4447, 0.9982], ["O", 0.8098, 0.6345, 0.8904], ["Nb", 0.8447, 0.3236, 0.597], ["O", 0.1442, 0.772, 0.7453], ["O", 0.8057, 0.871, 0.4487], ["O", 0.9239, 0.3718, 0.7405], ["O", 0.5909, 0.9801, 0.4492], ["La", 0.9754, 0.7695, 0.486], ["Nb", 0.887, 0.4161, 0.4963], ["O", 0.0803, 0.9571, 0.6019], ["O", 0.8263, 0.9775, 0.9607], ["O", 0.08, 0.5453, 0.7792], ["O", 0.8572, 0.039, 0.5189], ["O", 0.3411, 0.9789, 0.6113], ["O", 0.14, 0.4919, 0.6258], ["O", 0.5307, 0.0304, 0.9129], ["O", 0.2761, 0.0451, 0.9476], ["Nb", 0.7431, 0.003, 0.4783], ["O", 0.9616, 0.3141, 0.81], ["O", 0.6259, 0.1152, 0.9844], ["Nb", 0.3041, 0.2237, 0.6845], ["O", 0.251, 0.3825, 0.9597], ["La", 0.9117, 0.2906, 0.8843], ["O", 0.1999, 0.3548, 0.8025], ["O", 0.2789, 0.6109, 0.6971], ["Nb", 0.1695, 0.5171, 0.8275], ["O", 0.374, 0.2031, 0.7337], ["O", 0.6482, 0.694, 0.8148], ["O", 0.7801, 0.4213, 0.841], ["O", 0.9012, 0.4177, 0.5524], ["O", 0.8999, 0.7236, 0.748], ["O", 0.7672, 0.5168, 0.7736], ["O", 0.092, 0.2508, 0.9094], ["O", 0.9172, 0.1694, 0.5884], ["O", 0.9173, 0.3479, 0.9783], ["O", 0.6893, 0.775, 0.935], ["La", 0.3099, 0.103, 0.5472], ["O", 0.2428, 0.7458, 0.5912], ["La", 0.3223, 0.6762, 0.5282], ["O", 0.1238, 0.1651, 0.9848], ["O", 0.0745, 0.4772, 0.8694], ["O", 0.202, 0.849, 0.674], ["Nb", 0.2378, 0.4348, 0.5835], ["O", 0.6702, 0.0794, 0.6458], ["Nb", 0.1749, 0.4947, 0.6805], ["O", 0.1924, 0.5178, 0.5401], ["O", 0.7624, 0.7708, 0.6427], ["O", 0.1851, 0.12, 0.6785], ["O", 0.3149, 0.3718, 0.6568], ["O", 0.3095, 0.9399, 0.7422], ["Nb", 0.8261, 0.8641, 0.9237], ["O", 0.5139, 0.1053, 0.5781], ["O", 0.8219, 0.9558, 0.6002], ["O", 0.3888, 0.8844, 0.4417], ["O", 0.4421, 0.0769, 0.4988], ["O", 0.0866, 0.159, 0.7583], ["Nb", 0.0792, 0.314, 0.7657], ["O", 0.6419, 0.9364, 0.5199], ["O", 0.57, 0.8738, 0.6214], ["La", 0.7312, 0.7835, 0.5688], ["Nb", 0.8157, 0.3644, 0.7852], ["La", 0.4443, 0.71, 0.8352], ["O", 0.4302, 0.1557, 0.6555], ["O", 0.5626, 0.3389, 0.7003], ["O", 0.9423, 0.1074, 0.8521], ["La", 0.5267, 0.4033, 0.6309], ["O", 0.5157, 0.7419, 0.501], ["O", 0.8729, 0.3706, 0.4344], ["Nb", 0.6296, 0.6047, 0.5008], ["Nb", 0.5432, 0.263, 0.7466], ["O", 0.0074, 0.9798, 0.4608], ["Nb", 0.3983, 0.9451, 0.9256], ["La", 0.4168, 0.3214, 0.8433], ["Nb", 0.2157, 0.8765, 0.6203], ["O", 0.1436, 0.683, 0.8352], ["O", 0.9761, 0.5368, 0.47], ["O", 0.9647, 0.855, 0.8849], ["La", 0.0922, 0.978, 0.7212], ["O", 0.6862, 0.3219, 0.5939], ["Nb", 0.2251, 0.2356, 0.9366], ["O", 0.6681, 0.6728, 0.7125], ["Nb", 0.7597, 0.592, 0.8377], ["Nb", 0.6091, 0.186, 0.9203], ["Nb", 0.4789, 0.9197, 0.4956], ["Nb", 0.0616, 0.1336, 0.4838], ["Nb", 0.0274, 0.7192, 0.7822], ["O", 0.5178, 0.2857, 0.9533], ["O", 0.7677, 0.9394, 0.8774], ["O", 0.9399, 0.7584, 0.9531], ["O", 0.5896, 0.5727, 0.8774], ["O", 0.0157, 0.8735, 0.804], ["O", 0.2372, 0.2758, 0.574], ["O", 0.9072, 0.9751, 0.6847], ["O", 0.214, 0.1995, 0.4781], ["O", 0.0956, 0.0604, 0.5319], ["O", 0.5747, 0.5988, 0.6421], ["O", 0.6672, 0.8974, 0.6968], ["O", 0.1946, 0.7331, 0.473], ["O", 0.7683, 0.2014, 0.9213], ["O", 0.3741, 0.7039, 0.7681], ["La", 0.842, 0.5524, 0.7065], ["O", 0.5017, 0.893, 0.7967], ["O", 0.6468, 0.6433, 0.4362], ["O", 0.332, 0.2211, 0.8966], ["O", 0.7068, 0.2526, 0.7689], ["O", 0.4336, 0.1489, 0.805], ["O", 0.6166, 0.6053, 0.554], ["O", 0.5369, 0.629, 0.9632], ["O", 0.868, 0.4, 0.6425], ["O", 0.5031, 0.5155, 0.4742], ["O", 0.3695, 0.8457, 0.8846], ["O", 0.3511, 0.8883, 0.5288], ["O", 0.4485, 0.7864, 0.6911], ["Nb", 0.4362, 0.0225, 0.7713], ["O", 0.8, 0.9624, 0.7974], ["O", 0.3921, 0.4834, 0.5857], ["Nb", 0.3123, 0.7638, 0.724], ["O", 0.7773, 0.6929, 0.5053], ["O", 0.0862, 0.1441, 0.4227], ["Nb", 0.9003, 0.9596, 0.8404], ["O", 0.9029, 0.6575, 0.8238], ["O", 0.3318, 0.5267, 0.8409], ["O", 0.5012, 0.3757, 0.7807], ["O", 0.5607, 0.0695, 0.7415], ["O", 0.7321, 0.4494, 0.4948], ["O", 0.7501, 0.1524, 0.4566], ["Nb", 0.9479, 0.0077, 0.568], ["La", 0.0308, 0.6655, 0.8973], ["La", 0.6902, 0.8365, 0.7633], ["O", 0.1205, 0.6146, 0.9715], ["O", 0.94, 0.8426, 0.5466], ["O", 0.9616, 0.2596, 0.4948], ["Nb", 0.5986, 0.738, 0.668], ["O", 0.1671, 0.356, 0.7152], ["O", 0.0379, 0.5635, 0.6934], ["Nb", 0.7726, 0.9459, 0.6577], ["Nb", 0.5173, 0.0366, 0.6244], ["Nb", 0.657, 0.6075, 0.9264], ["O", 0.5857, 0.2569, 0.8731], ["O", 0.7405, 0.4879, 0.9495], ["O", 0.4242, 0.8508, 0.9684]]}, "definitions": "The barrier for holes is the channel's valence edge less the insulator's, and that for electrons is the insulator's conduction edge less the channel's. By our own rule, the glass's valence edge passes over one filled level for every 20 anions, which in oxides usually puts it 0.2 to 0.7 eV under the highest, and with nitrogen can put it further. Its conduction edge passes over up to as many empty levels that are spread over fewer than ten atoms.", "run_times": ["r²SCAN and HSE06 on the channel's crystal in our DFT code (8 atoms): 41 s on 16 vCPUs (AMD EPYC).", "melt, quench and vibrations of the glass with PET-MAD, 6 runs (96 atoms): 1,632 to 2,655 s each on 4 vCPUs (AMD EPYC).", "r²SCAN relaxation of the glass in our DFT code, 6 runs (96 atoms): 173 to 681 s each on 16 vCPUs (AMD EPYC, Intel Xeon).", "levels of the glass in our DFT code, once with HSE06 and twice with dielectric-dependent PBE0, 6 runs (96 atoms): 316 to 1,322 s each on 16 vCPUs (AMD EPYC, Intel Xeon).", "melt and quench of the insulator on the channel with PET-MAD, 10 runs (228 atoms): 443 to 1,061 s each on 16 vCPUs (AMD EPYC, Intel Xeon).", "r²SCAN relaxation of the stack in our DFT code, 10 runs (228 atoms): 332 to 730 s each on 16 vCPUs (Intel Xeon)."]}